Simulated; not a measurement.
{"formula": "Ta4SnC2P", "space_group": "P-6m2", "property": "relaxed structure and formation energy", "method": {"name": "r²SCAN", "program": "dft", "known_error": "On alloys and other crystals with few anions or none in our tests, it missed measured formation enthalpies by 0.05 eV per atom and volumes by 1.5% on average. Its competing phases and elements may have used any of our builds. Put on one zero, their energies agreed within 0.13 meV per atom in nine of ten, but about one magnetic run in fifty ended in another state."}, "notes": ["A learned potential took the relaxation's first steps, and DFT finished it. No distortion of lower symmetry was looked for, except any that an order of spins or orbitals brings, so the crystal may be unstable against one.", "The values with spin–orbit coupling rest on a further run, with no atom moved. All the others leave it out.", "The hull is built from a list of measured and predicted phases of these elements, in the same method. Most of those were relaxed by a learned potential and then loosely by DFT, which in a few left the potential's cell as it was.", "In our tests the cohesive energies of 22 transition metals missed by 0.4 eV per atom on average, and a compound carries its elements' errors in proportion.", "The states at the Fermi level are averaged over about 0.1 eV.", "A label such as Ta1 counts that element's sites, in the structure's order.", "Our list of phases has no other structure of this formula, so none was compared.", "r²SCAN puts grey tin, the reference for Sn, about 0.1 eV per atom too far below white tin, the metal (against the real difference in Mehl et al., arXiv:2010.07168). So a metal's formation energy can be about 0.1 eV too high for each Sn atom, as our fit to measured intermetallics also finds, with a wide scatter. That changes its energy above the hull only where elemental Sn is a competing phase."], "structure": {"cell": {"a": 3.275, "c": 12.564}, "sites": [["Ta", "2g", 0, 0, 0.3632], ["Ta", "2h", "1/3", "2/3", 0.1824], ["Sn", "1a", 0, 0, 0], ["C", "2i", "2/3", "1/3", 0.2687], ["P", "1d", "1/3", "2/3", 0.5]], "relaxed_in": "r²SCAN", "before_relaxation": {"source": "a calculated one from the Open Quantum Materials Database", "space_group": "P-6m2", "cell": {"a": 3.277, "c": 12.703}, "sites": [["Ta", "2g", 0, 0, 0.3635], ["Ta", "2h", "1/3", "2/3", 0.1827], ["Sn", "1a", 0, 0, 0], ["C", "2i", "2/3", "1/3", 0.2691], ["P", "1d", "1/3", "2/3", 0.5]]}}, "values": {"formation_energy_eV_per_atom": -0.615, "energy_above_hull_meV_per_atom": 86, "cohesive_energy_eV_per_atom": 7.33, "band_gap_eV": 0.0, "states_at_fermi_level_per_eV_per_atom": 0.38, "unenhanced_sommerfeld_coefficient_mJ_per_K2_per_mol_of_atoms": 0.89, "density_g_per_cm3": 12.77, "volume_Å3_per_atom": 14.59, "magnetic_order": "none", "formation_energy_with_spin_orbit_eV_per_atom": -0.613, "band_gap_with_spin_orbit_eV": 0.0, "states_at_fermi_level_with_spin_orbit_per_eV_per_atom": 0.36, "dimensions_of_bonding": 3, "is_polar": false, "nearest_neighbours_Å": {"Ta–C": 2.18, "Ta–P": 2.56, "Ta–Sn": 2.97}, "neighbours": {"Ta1": "3 C at 2.23 Å, 3 P at 2.56 Å and 10 Ta (3 at 2.96, 6 at 3.28 and 1 at 3.44 Å) [TaC₃P₃ octahedron, angles 80 to 94°]", "Ta2": "3 C at 2.18 Å, 9 Ta (3 at 2.96 and 6 at 3.28 Å) and 3 Sn at 2.97 Å", "Sn": "6 Ta at 2.97 Å and 6 Sn at 3.28 Å [anticuboctahedron]", "C": "6 Ta (3 at 2.18 and 3 at 2.23 Å)", "P": "6 Ta at 2.56 Å"}, "lowest_mixture_of_other_formulas": [{"formula": "Ta4C3", "space_group": "R-3m", "share_of_atoms": 0.438, "formation_energy_eV_per_atom": -0.715, "structure_is_from": "our own calculations"}, {"formula": "TaP", "space_group": "I4_1md", "share_of_atoms": 0.25, "formation_energy_eV_per_atom": -1.028, "structure_is_from": "the Materials Project"}, {"formula": "Ta2C", "space_group": "P-3m1", "share_of_atoms": 0.188, "formation_energy_eV_per_atom": -0.698, "structure_is_from": "the Materials Project"}, {"formula": "Sn", "share_of_atoms": 0.125}], "energy_above_that_mixture_meV_per_atom": 86}, "notes_on_the_results": {"notes": ["Through its 3 C and 3 P, Ta1 shares a face with 1 Ta, edges with 9 Ta, and corners with 9 Ta (Ta–C/P–Ta 137 to 178°). Through its 3 C, Ta2 shares edges with 3 Ta, and corners with 9 Ta (Ta–C–Ta 97 to 178°). That count leaves out Sn.", "The formation energy is relative to bcc Ta, grey Sn, graphite and black P (measured enthalpies usually start from red P or else from white P, which lies higher).", "No lower state came from starting with parallel or opposed spins."]}, "run_times": {"relaxation_and_ground_state": ["The learned potential PET-MAD, first guess at the structure, which DFT may not use (8 atoms): 13 s on 4 vCPUs (AMD EPYC).", "r²SCAN single point, 10 runs: from 11 s (8 atoms, 363 k-points, spin-polarised, light settings) to 50 s (16 atoms, 242 k-points, spin-polarised, light settings) on 4 vCPUs (Intel Xeon), summing to 3.3 min.", "r²SCAN single point, 2 runs (16 atoms, 288 k-points, spin-polarised, light settings): 13 to 44 s each on 16 vCPUs.", "r²SCAN relaxation (8 atoms, 432 k-points, 5 steps): 26 s on 4 vCPUs (Intel Xeon).", "r²SCAN relaxation (8 atoms, 900 k-points, 5 steps): 11 s on 16 vCPUs (AMD EPYC).", "r²SCAN single point with band energies (8 atoms, 576 k-points, bands at 184 k-points): 37 s on 4 vCPUs (Intel Xeon).", "r²SCAN single point with density of states (8 atoms, 243 k-points, 1,944-point k-mesh for the density of states): 16 s on 4 vCPUs (Intel Xeon).", "r²SCAN+SOC single point with density of states (8 atoms, 243 k-points, 1,944-point k-mesh for the density of states): 16 s on 16 vCPUs (Intel Xeon).", "Together these used 42 vCPU-minutes."]}}